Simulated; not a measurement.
{"formula": "Rb2GeI2Cl2", "space_group": "I4/mmm", "property": "effective masses", "method": {"name": "r²SCAN+rVV10 without spin–orbit coupling or phonons, as the bare bands' conductivity masses, averaged over each edge's carriers at 300 K", "program": "The DFT code and BoltzTraP2 26.3.1", "known_error": "In our tests against HSE06 with spin–orbit coupling, r²SCAN's mean masses were 8% off for the electrons of 12 semiconductors and 13% off for the holes of nine, which were mostly too light."}, "notes": ["A carrier's mass is the harmonic mean over directions.", "The distance to the next band is the least at one k-point, among the states within 0.1 eV of the edge.", "Spin–orbit coupling on its heavy atoms can change the masses markedly.", "Values are capped at 50 mₑ. A heavier mass is only rough, and the interpolation's noise can make it far too light.", "Coordinates of k are in the reciprocal axes of the conventional cell.", "The remaining notes are on the crystal's structure and ground state.", "The gap of a halide in r²SCAN+rVV10 is typically 25 to 35% too narrow, by our tests."], "values": {"electron_mass_mₑ": 0.34, "electron_masses_by_direction_mₑ": {"in the ab plane": 0.23, "along c": 4.1}, "electron_density_of_states_mass_mₑ": 0.82, "effective_density_of_conduction_states_at_300_K_per_cm3": 1.9e+19, "conduction_bottom_at": "zone-boundary point k = (0.5, 0.5, 0)", "distance_to_the_next_conduction_band_eV": 0.0, "hole_mass_mₑ": 0.27, "hole_masses_by_direction_mₑ": {"in the ab plane": 0.18, "along c": "over 50"}, "hole_density_of_states_mass_mₑ": 0.86, "effective_density_of_valence_states_at_300_K_per_cm3": 2e+19, "valence_top_at": "zone-boundary point k = (0.5, 0.5, 0)", "distance_to_the_next_valence_band_eV": 1.27}, "structure": {"cell": {"a": 5.241, "c": 17.941}, "sites": [["Rb", "4e", 0, 0, 0.372], ["Ge", "2a", 0, 0, 0], ["I", "4e", 0, 0, 0.1671], ["Cl", "4c", 0, 0.5, 0]], "relaxed_in": "r²SCAN+rVV10", "starting_structure": "a calculated one from the Open Quantum Materials Database"}, "ground_state": {"method": "r²SCAN+rVV10", "program": "dft", "energy_above_hull_meV_per_atom": 0, "magnetic_order": "none"}, "notes_on_the_results": {"notes": ["Holes, whose edge lies at the zone-boundary point k = (0.5, 0.5, 0): 0.18 mₑ in the ab plane and 1400 along c, with a harmonic mean of 0.27. Their density-of-states mass, with all bands and valleys, is 0.86 mₑ. At the edge's own wavevector, the next band lies 1.37 eV lower. Among the states within 0.1 eV of the edge, that vertical distance falls to about 1.27 eV."]}, "run_times": {"this_property": ["r²SCAN+rVV10 single point with band energies, 2 runs (7 atoms, 36 k-points): 5 s (bands at 30 k-points) and 8 s (bands at 1 k-point) on 4 vCPUs.", "r²SCAN+rVV10 single point with band energies, 5 runs (7 atoms, 36 k-points): from 5 s (bands at 251 k-points) to 11 s (bands at 216 k-points) on 16 vCPUs, summing to 43 s.", "BoltzTraP2, band interpolation and Boltzmann transport (7 atoms, 3 bands, 572 irreducible k-points): 12 s on 4 vCPUs (AMD EPYC).", "Together these used 13 vCPU-minutes."]}}